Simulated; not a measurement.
{"formula": "AgP2O6", "space_group": "Cmcm", "property": "dielectric response", "method": {"name": "r²SCAN finite displacements for the vibrations and the Born charges, by forces and Berry phases, and HSE06 perturbation theory for the electronic permittivity, at 0 K, in its magnetic order and averaged over that order's domains", "program": "dft", "known_error": "In our tests of this method on magnetic insulators in which HSE06 gave a value, most of them with a U, the electronic permittivity was typically 5% from the measured one (12 crystals, whose mean errors reached 10%), and the static one typically 7% (15, many measured at room temperature, whose mean errors reached 21%), but no tested crystal had a moment on a 4d or 5d metal."}, "notes": ["Perturbation theory here doesn't take r²SCAN with spin, so the electronic permittivity is HSE06's, on the same structure.", "The indices and the reflectance, at normal incidence, hold well below the gap and above the vibrations, and the polarisability is by Clausius and Mossotti's relation. A single permittivity is a mean over directions, and the single index and the reflectance follow from the mean electronic permittivity. The principal indices are listed lowest first, and the birefringence is their spread.", "Tensors have x along a and y in the plane of a and b, and a Born tensor is that of the atom at its site's listed position, with a row for each direction of the field. An element's sites are numbered in the structure's order.", "The listed frequencies are harmonic, at Γ and transverse, with each degenerate set given once. Stability away from Γ wasn't calculated.", "The remaining notes are on the crystal's structure and ground state.", "r²SCAN can choose the wrong magnetic order, or give one to a crystal that really has none."], "caution": "Some of these results are doubtful; see the notes after them.", "structure": {"cell": {"a": 10.102, "b": 9.009, "c": 4.985}, "sites": [["Ag", "4c", 0, 0.115, 0.25], ["P", "8g", 0.2176, 0.4134, 0.25], ["O", "8e", 0.3452, 0, 0], ["O", "8g", 0.1346, 0.9259, 0.25], ["O", "8g", 0.1655, 0.2589, 0.25]], "relaxed_in": "r²SCAN", "starting_structure": "a calculated one from the Open Quantum Materials Database"}, "values": {"static_permittivity": 8.01, "electronic_permittivity": 3.72, "ionic_permittivity": 4.3, "refractive_index": 1.93, "principal_refractive_indices": [1.62, 2.044, 2.085], "birefringence": 0.465, "reflectance_below_the_gap": 0.1, "electronic_polarisability_Å3_per_formula_unit": 12.9, "static_permittivity_tensor": [[6.63, 0, 0], [0, 7.78, 0], [0, 0, 9.63]], "electronic_permittivity_tensor": [[4.35, 0, 0], [0, 4.18, 0], [0, 0, 2.62]], "born_charges_e": [{"site": "Ag", "mean": 2.54, "tensor": [[3.06, 0, 0], [0, 3.04, 0], [0, 0, 1.51]]}, {"site": "P", "mean": 4.36, "tensor": [[4.24, 1.35, 0], [1.17, 4.6, 0], [0, 0, 4.23]]}, {"site": "O1", "mean": -1.88, "tensor": [[-1.26, 0, 0], [0, -1.64, 0.98], [0, 1.18, -2.72]]}, {"site": "O2", "mean": -1.8, "tensor": [[-2.82, 0.67, 0], [1.37, -1.35, 0], [0, 0, -1.24]]}, {"site": "O3", "mean": -1.95, "tensor": [[-1.68, -1.77, 0], [-1.13, -3.14, 0], [0, 0, -1.03]]}], "infrared_active_frequencies_cm-1": [80, 98, 115, 149, 306, 313, 313, 353, 381, 414, 467, 509, 537, 693, 862, 1038, 1078, 1129, 1183, 1206], "permittivity_that_each_adds": [0.38, 0.85, 0.43, 0.14, 0.04, 0.22, 0.18, 0.0, 0.04, 0.75, 0.01, 0.22, 0.0, 0.05, 0.31, 0.07, 0.01, 0.13, 0.28, 0.19], "other_optical_frequencies_cm-1": [66, 85, 93, 110, 112, 157, 158, 245, 262, 285, 288, 320, 325, 325, 335, 389, 439, 439, 519, 526, 539, 547, 719, 757, 777, 861, 1030, 1049, 1173, 1181, 1185], "highest_polar_longitudinal_frequency_cm-1": 1312}, "ground_state": {"method": "r²SCAN", "program": "dft", "energy_above_hull_meV_per_atom": 0, "magnetic_order": "antiferromagnetic"}, "notes_on_the_results": {"notes": ["Of the 4.30 that the ions add to the mean permittivity, 0.85 comes from the vibration at 98 cm⁻¹ (kinetic energy 92% O), 0.75 from that at 414 cm⁻¹ (55% O and 45% P) and 0.43 from that at 115 cm⁻¹ (53% O, 32% Ag and 15% P). The lowest vibration that adds 0.1 or more is at 80 cm⁻¹ (51% Ag, 33% O and 16% P), and adds 0.38. The polar vibrations' mean frequency, weighted by what each adds and taken over inverse squares, is 147 cm⁻¹.", "The lowest optical vibration's kinetic energy is 75% O and 25% P, and the highest one's 59% O and 41% P.", "Where the gap without exact exchange is narrow or closed, as it is here, HSE06's electronic permittivity can be far off.", "Whether it has a gap depends on its magnetic state, since it is a metal in at least one other that was tried.", "The structure's symmetry forbids piezoelectricity.", "For comparison, the crystal was relaxed again and calculated wholly in PBEsol, with a U of 5 eV on Ag. Its volume there is 0.4% larger, and its space group is C2/c. Its gap on the k-mesh is then 1.01 eV. That gives a mean electronic permittivity of 6.72 and a static one of 11.4, with the lowest vibration at 65 cm⁻¹. That relaxation, and any run in PBEsol with phonons or Berry phases, count in this record's times, but not in its values.", "The remaining notes are on the crystal's structure and ground state.", "The crystal's relaxation began in space group C2/c with 18 atoms in the primitive cell, and ended within 0.03 Å of the higher symmetry of space group Cmcm.", "Without a U, the gap in r²SCAN of a compound with moments on an open d shell can be several times too narrow."]}, "run_times": {"this_property": ["r²SCAN finite-difference Γ-point phonons with their ground state (36 atoms, 60 k-points, spin-polarised): 14 min on 16 vCPUs (AMD EPYC).", "r²SCAN single point with Berry-phase polarisation, 28 runs (36 atoms, 128 k-points, spin-polarised): 29 s to 1.8 min each on 16 vCPUs (AMD EPYC), summing to 38 min.", "HSE06 single point (36 atoms, 20 k-points, spin-polarised): 72 s on 16 vCPUs (AMD EPYC).", "HSE06 DFPT permittivity and Born charges with their ground state (36 atoms, 20 k-points, further k-points of its own for the field's response, spin-polarised): 12 min on 32 vCPUs (AMD EPYC).", "PBEsol+U single point, 2 runs (36 atoms, 24 k-points, spin-polarised): 23 to 28 s each on 4 vCPUs (AMD EPYC).", "PBEsol+U single point (36 atoms, 90 k-points, spin-polarised): 25 s on 16 vCPUs (AMD EPYC).", "PBEsol+U search for the lowest filling of the orbitals (36 atoms, 6 k-points, spin-polarised, light settings): 18 s on 4 vCPUs (AMD EPYC).", "PBEsol+U relaxation (36 atoms, 24 k-points, spin-polarised, 12 steps): 32 s on 16 vCPUs (AMD EPYC).", "PBEsol+U single point with band energies, 2 runs (36 atoms, 90 k-points, spin-polarised): 31 s (bands at 41 k-points) and 52 s (bands at 75 k-points) on 16 vCPUs (AMD EPYC).", "PBEsol+U DFPT Γ-point phonons, permittivity and Born charges with their ground state (36 atoms, 54 k-points, 128-point k-mesh for the density and further k-points of its own for the field's response, spin-polarised): 8.1 min on 32 vCPUs (AMD EPYC).", "Together these used 25 vCPU-hours."]}}